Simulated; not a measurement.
{"formula": "Pt8GaSi2", "space_group": "C2/m", "property": "orbital make-up of the electronic states", "method": {"name": "r²SCAN, with Löwdin's projections of the states", "program": "our DFT code", "known_error": "In our tests on 61 crystals, our DFT code and VASP agreed within 0.05 eV on a centre and 1 point on a share nine times in ten, but another choice of orbitals often changes a share by 10 to 60% of itself, and typically moves a centre by 0.1 eV, or by 0.3 for an early metal's d and 0.7 for a metal's p."}, "notes": ["Our DFT code projects the states on free atoms' orbitals, made orthogonal by Löwdin's method, and our own script averages over energy, so counts and shares are approximate.", "A shell's centre is the mean energy of the middle 80% of its filled states, over all its element's atoms, and its marks are the means around their 10% and 90% points. Its count includes its share of the bonds, so a formally empty shell has one too.", "Energies are from the Fermi level, and states are counted down to −12 eV, or −17 for Ga 4s, Ga 4p and Si 3p. A shell may have gaps between its marks, so its centre is a mean and needn't be a level. Weight in a distant band can pull a mark far out, and the centre too.", "Densities of states are of both spins, and are converged to about 5%, except beside narrow peaks and in dips. Those at the Fermi level are averaged over about 0.1 eV, so beside a steep edge they take in its tail.", "The rest of the states lies in shells that aren't named, such as most elements' outer s, or in no orbital, as between the atoms. Most metals' empty p shells aren't projected on, so their neighbours' counts and shares take in part of that weight.", "These states are calculated without spin–orbit coupling, which would split Pt 5d."], "values": {"filled_shells": {"Pt 5d": {"electrons_per_atom": 9.0, "centre_eV": -3.42, "lower_mark_eV": -5.9, "upper_mark_eV": -1.3}, "Ga 4s": {"electrons_per_atom": 1.2, "centre_eV": -7.68, "lower_mark_eV": -9.3, "upper_mark_eV": -1.4}, "Ga 4p": {"electrons_per_atom": 2.2, "centre_eV": -4.54, "lower_mark_eV": -7.0, "upper_mark_eV": -1.2}, "Si 3p": {"electrons_per_atom": 2.7, "centre_eV": -5.54, "lower_mark_eV": -7.4, "upper_mark_eV": -1.6}}, "states_at_the_fermi_level_per_eV_per_atom": 0.37, "mean_states_per_eV_per_atom_in_ranges_from_the_fermi_level": {"−1.5 to 0 eV": 0.73, "−0.3 to 0 eV": 0.38, "0 to 0.3 eV": 0.36, "0 to 1.5 eV": 0.25}, "shares_at_the_fermi_level_percent": {"Pt 5d": 64, "Si 3p": 10, "Ga 4p": 5, "Ga 4s": 2, "the rest": 19}, "states_at_the_fermi_level_per_eV_per_atom_of_its_element": {"Pt 5d": 0.32, "Ga 4s": 0.069, "Ga 4p": 0.22, "Si 3p": 0.2}}, "structure": {"cell": {"a": 12.913, "b": 4.037, "c": 6.918, "beta": 98.99}, "sites": [["Pt", "4i", 0.0594, 0, 0.6734], ["Pt", "4i", 0.1928, 0, 0.0683], ["Pt", "4i", 0.3165, 0, 0.4378], ["Pt", "4i", 0.437, 0, 0.7966], ["Ga", "2a", 0, 0, 0], ["Si", "4i", 0.2469, 0, 0.7429]], "relaxed_in": "r²SCAN", "starting_structure": "a calculated one from the Alexandria database"}, "ground_state": {"method": "r²SCAN", "program": "our DFT code", "energy_above_hull_meV_per_atom": 77, "magnetic_order": "none"}, "notes_on_the_results": {"notes": ["Within 1.5 eV of the Fermi level the density of states, per eV and atom and averaged over about 0.1 eV, is highest (1.30) at −1.35 eV. Within 1.5 eV of the Fermi level it is lowest (0.18) at +1.10 eV."]}, "run_times": {"this_property": ["Our DFT code, r²SCAN single point with density of states (11 atoms, 405 k-points, 2,890-point k-mesh for the density of states): 2.1 min on 16 vCPUs (Intel Xeon)."]}}